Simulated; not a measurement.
{"material": "HfO2 with Si on 6.25% of the cation sites, with the dopants in quasi-random arrangement 2, stress-free", "series": ["HfO2 with 2 Si on cation sites, in a cell of 32 formula units, stress-free: the dopants' arrangement changes", "HfO2 with 2 X on cation sites, in a cell of 32 formula units, with the dopants in quasi-random arrangement 2, stress-free: the element X changes", "HfO2 with n Si on cation sites, in a cell of 32 formula units, with the dopants in quasi-random arrangement 2, stress-free: the number n changes"], "method": "Plane-wave PAW DFT in our DFT code, with static nuclei, in a neutral periodic cell of 32 formula units, Hf30Si2O64. Structures were searched with the learned potential PET-MAD, which also proposed the steps, and relaxed on r²SCAN+rVV10's forces at the k-point (¼, ¼, ¼). Values in r²SCAN, PBEsol and LDA are each relaxed again in that functional, on its own lattice, and HSE06's are single points on the r²SCAN+rVV10 structures. Energies, gaps and charges are taken on four k-points that include Γ, after a search for lower electronic states, which also tries spin in the main method, and in the others if the gap is narrow. A gap is between the last filled and the first empty level there, a defect's included. The smooth cutoff is centred at 570 eV, or 510 eV in HSE06. The cell's edges are free and its angles held. The polar phase's long axis is a, its polar and spacer layers alternate along b, and its polar axis is c. Space groups are those of the pure oxides. The starting state was tested for a plateau by relaxing its atoms further, towards 0.001 eV/Å, and then its cell if they moved, and any fall of over 0.5 meV per formula unit was kept. The reversed states and any minimum on a route weren't tested so. The cations are in one fixed quasi-random arrangement. Coordinations are Hoppe's effective ones, with their weighted bond lengths. The dopants' and vacancies' sites aren't searched again in the reversed state, so it can differ in energy. Uniform reversal is a climbing elastic band on which the rows of anions along c are held in step, as is the ions' net shift along a and b. The atoms are otherwise free. A barrier is its top over the starting state. That top wasn't tested for a second unstable direction, so a lower way may lie beside it. The polarisation is half the charge that a reversal moves along c, by Berry phases. Those phases, and the images' and the reversed state's energies, are at (¼, ¼, ¼). The steepest slope is the field along c at which the band's own path would run downhill throughout. Nothing is relaxed in a field, so it only estimates the intrinsic coercive field. Real films switch by nuclei and moving walls, at lower fields. The free path holds no atoms, and its barrier depends on the cell's size. It was searched with PET-MAD, on which its way between the saddles rests. The other methods have only the saddle that is highest in the main one.", "known_errors": ["The checks against measurements give mean differences, for r²SCAN+rVV10 unless another method is named. Our marks were set beforehand. A value's is in brackets, and changes between compositions or stresses have to be within 50% of their size, with 80% going the right way.", "The polarisation by the tetragonal route, against spontaneous ones inferred from Y-doped HfO2 films: 12% off on 3 values (mark 20%). This met our marks.", "That polarisation, against √3 times the remanent one of (111) HfO2 films with Ce, Y or Zr: 2.1 times as large on 5 values (mark 20%); the changes are 46% off; 2 of 2 go the right way. This missed our marks. A remanent value counts only the part of a film that is polar and switches.", "The steepest slope of a uniform reversal's energy against its polarisation, on the route where it's least, against the coercive fields along c of (111) HfO2 films with Ce, Y or Zr: 7.7 times as large on 5 values (mark 50%). This missed our marks. Films switch by nuclei and moving walls.", "Barriers have no measured values. Other dopants weren't checked, nor the effects of vacancies or strain.", "VASP's r²SCAN+rVV10 differs by 4% on 22 barriers (of 74 meV per formula unit on average).", "In undoped crystals, on 24 barriers (of 106 meV per formula unit on average), the differences from the RPA are 5% for r²SCAN+rVV10, 7% for r²SCAN, 5% for PBEsol, 9% for LDA and 12% for HSE06.", "The free path is searched twice, the second time harder, and the lower sound one is kept. ", "Our DFT code warns that the Berry phases' mesh is coarse, but 2×2×4 k-points changed 15 polarisations by 0.3% at most.", "Another quasi-random arrangement of the dopants changed 48 uniform barriers by 11% on average, and 37 meV per formula unit at most."], "doubts": ["Some of these results are doubtful; see the notes after them."], "starting_state": {"r²SCAN+rVV10": {"a_b_c_A": [5.231, 4.995, 5.031], "volume_per_cation_site_A3": 32.87, "by_element": {"Si": {"coordination": 5.3, "bond_A": 1.791, "bader_charge_e": 3.29}, "Hf": {"coordination": 6.6, "bond_A": 2.122, "bader_charge_e": 2.73}, "O": {"coordination": 3.1, "bond_A": 2.082, "bader_charge_e": -1.38}}, "mean_anion_shifts_from_fluorite_A": {"tetragonal_along_a": 0.376, "polar_along_c": 0.228, "antipolar_along_c": 0.298}}, "gap_eV": {"r²SCAN+rVV10": 4.59, "HSE06": 5.75}}, "uniform_reversal": {"by the tetragonal structure": {"motion": "The threefold oxygens go back through their fluorite sites, and the same layers end polar.", "barrier_meV_per_formula_unit": {"r²SCAN+rVV10": 51.0, "PBEsol": 52.6, "HSE06": 39.5}, "polarisation_uC_per_cm2": {"r²SCAN+rVV10": 42.5, "r²SCAN": 39.3, "PBEsol": 43.2, "LDA": 46.6}, "steepest_slope_as_a_field_there_and_back_MV_per_cm": {"r²SCAN+rVV10": [42.3, 26.3], "PBEsol": [40.7, 25.0], "LDA": [44.0, 23.4]}, "reversed_state's_energy_meV_per_formula_unit": {"r²SCAN+rVV10": 0.2, "r²SCAN": 0.2, "PBEsol": 0.2, "LDA": 0.2}, "no_field": "In r²SCAN the band takes another way, or is too irregular for one.", "r²SCAN+rVV10": {"tetragonal_minimum": "a distorted one, in which only 43% of the Hf and Zr that could have eight bonds keep them", "note": "A structure on the way lies below both polar states, so they're only metastable against it.", "anions'_mean_travel_against_the_cations_A": 0.456, "effective_charge_of_an_anion_over_that_travel_e": -1.91, "images": {"charge_switched_uC_per_cm2": [0.0, 2.8, 6.8, 12.1, 20.8, 25.9, 29.6, 37.0, 44.0, 52.8, 63.6, 74.1, 78.9, 80.7, 85.1], "energy_meV_per_formula_unit": [0.0, 24.7, 32.7, 37.1, 48.8, 51.2, 34.2, 10.3, -2.1, 7.8, 23.4, 32.4, 24.4, 11.9, 0.2], "largest_force_left_eV_per_A": 0.07}}, "top": {"r²SCAN+rVV10": {"a_b_c_A": [5.252, 5.044, 5.049], "volume_per_cation_site_A3": 33.44, "by_element": {"Si": {"coordination": 4.0, "bond_A": 1.667, "bader_charge_e": 3.3}, "Hf": {"coordination": 6.1, "bond_A": 2.109, "bader_charge_e": 2.73}, "O": {"coordination": 2.8, "bond_A": 2.052, "bader_charge_e": -1.38}}, "mean_anion_shifts_from_fluorite_A": {"tetragonal_along_a": 0.351, "polar_along_c": 0.087, "antipolar_along_c": 0.118}}, "gap_eV": {"r²SCAN+rVV10": 5.04, "HSE06": 6.2}}}, "with the layers changing roles": {"motion": "The spacer layers turn polar as the polar ones turn into spacers. Halfway is the Pbcn structure, or the tetragonal one where the antipolar shift vanishes.", "barrier_meV_per_formula_unit": {"r²SCAN+rVV10": 61.0, "r²SCAN": 39.1, "PBEsol": 59.6, "LDA": 98.2, "HSE06": 28.5}, "HSE06_along_the_band": {"about": "The r²SCAN+rVV10 top is image 8, where the start is 0. HSE06 was run on each inner image whose r²SCAN+rVV10 energy over the start is positive and exceeds 80% of HSE06's at that top, and its highest counts as its top. Its own path wasn't relaxed.", "energy_by_image_meV_per_formula_unit": {"3": 14.8, "4": 6.2, "5": -7.1, "6": 1.9, "7": 8.9, "8": 23.5, "9": 28.5, "10": 21.0}}, "another_way": "In r²SCAN+rVV10 this band keeps an antipolar shift halfway, as the Pbcn structure does. A second band to the same state, begun by the tetragonal structure, has a barrier of 57.7 meV per formula unit. So this route's other values aren't for the lowest way to that state.", "polarisation_uC_per_cm2": {"r²SCAN+rVV10": 44.3, "r²SCAN": 41.7, "PBEsol": 44.8, "LDA": 47.8}, "steepest_slope_as_a_field_there_and_back_MV_per_cm": {"r²SCAN+rVV10": [18.5, 13.4], "r²SCAN": [26.6], "PBEsol": [13.0], "LDA": [15.6, 17.8]}, "reversed_state's_energy_meV_per_formula_unit": {"r²SCAN+rVV10": -2.1, "r²SCAN": -0.8, "PBEsol": -2.2, "LDA": -2.7}, "antipolar_shift_near_halfway_A": {"r²SCAN+rVV10": 0.38, "r²SCAN": 0.39, "PBEsol": 0.38, "LDA": 0.37}, "r²SCAN+rVV10": {"anions'_mean_travel_against_the_cations_A": 0.474, "effective_charge_of_an_anion_over_that_travel_e": -1.92, "images": {"charge_switched_uC_per_cm2": [0.0, 9.8, 21.5, 33.6, 38.2, 42.9, 47.0, 45.4, 52.8, 59.7, 68.9, 79.2, 88.6], "energy_meV_per_formula_unit": [0.0, 12.6, 39.7, 51.7, 49.6, 44.2, 51.2, 56.7, 61.3, 57.2, 38.7, 10.9, -2.1], "largest_force_left_eV_per_A": 0.04}}, "top": {"r²SCAN+rVV10": {"a_b_c_A": [5.492, 4.943, 5.102], "volume_per_cation_site_A3": 34.63, "by_element": {"Si": {"coordination": 5.4, "bond_A": 1.801, "bader_charge_e": 3.3}, "Hf": {"coordination": 5.8, "bond_A": 2.081, "bader_charge_e": 2.73}, "O": {"coordination": 2.8, "bond_A": 2.05, "bader_charge_e": -1.39}}, "mean_anion_shifts_from_fluorite_A": {"tetragonal_along_a": 0.493, "polar_along_c": -0.063, "antipolar_along_c": 0.334}}, "gap_eV": {"r²SCAN+rVV10": 5.13, "HSE06": 6.28}}}, "across the cation planes": {"motion": "The threefold oxygens go on through a plane of cations, by the Pbcm structure. That moves charge the opposite way to the other two routes.", "barrier_meV_per_formula_unit": {"r²SCAN+rVV10": 178.1, "r²SCAN": 184.9, "PBEsol": 178.7, "LDA": 180.7, "HSE06": 199.1}, "polarisation_uC_per_cm2": {"r²SCAN+rVV10": 80.1, "r²SCAN": 82.4, "PBEsol": 79.5, "LDA": 78.4}, "steepest_slope_as_a_field_there_and_back_MV_per_cm": {"r²SCAN+rVV10": [17.6, 17.7], "r²SCAN": [16.3, 16.3], "PBEsol": [17.0, 16.9], "LDA": [19.5, 19.1]}, "reversed_state's_energy_meV_per_formula_unit": {"r²SCAN+rVV10": 0.0, "r²SCAN": 0.0, "PBEsol": 0.0, "LDA": 0.0}, "r²SCAN+rVV10": {"anions'_mean_travel_against_the_cations_A": 0.802, "effective_charge_of_an_anion_over_that_travel_e": -2.05, "images": {"charge_switched_uC_per_cm2": [0.0, 15.7, 27.8, 42.3, 60.4, 80.7, 100.4, 118.3, 132.7, 144.9, 154.2, 160.3], "energy_meV_per_formula_unit": [0.0, 19.4, 42.7, 81.0, 120.9, 161.2, 178.0, 160.7, 119.6, 80.0, 42.0, 19.5, 0.0], "largest_force_left_eV_per_A": 0.04}}, "top": {"r²SCAN+rVV10": {"a_b_c_A": [5.259, 4.919, 5.018], "volume_per_cation_site_A3": 32.45, "by_element": {"Si": {"coordination": 4.0, "bond_A": 1.668, "bader_charge_e": 3.28}, "Hf": {"bond_A": 2.118, "bader_charge_e": 2.72}, "O": {"coordination": 2.9, "bond_A": 2.052, "bader_charge_e": -1.38}}, "mean_anion_shifts_from_fluorite_A": {"tetragonal_along_a": 0.373, "polar_along_c": 0.63, "antipolar_along_c": 0.63}}, "gap_eV": {"r²SCAN+rVV10": 4.55, "HSE06": 5.6}}}}, "easiest_uniform_route": {"r²SCAN+rVV10": "by the tetragonal structure", "PBEsol": "by the tetragonal structure", "LDA": "by the tetragonal structure", "HSE06": "with the layers changing roles", "note": "r²SCAN+rVV10 counts the second band with the layers changing roles. The other methods have only the first bands."}, "lowest_free_path_found": {"search": "PET-MAD relaxed 14 paths, towards 3 reversed states. The one that was kept, by its r²SCAN+rVV10 top, began as the route by the tetragonal structure, taken as a moving front. It has 4 high summits in PET-MAD, of which r²SCAN+rVV10 refined 2. No path began from the second, lower band with the layers changing roles, which might have led to a lower one.", "barrier_meV_per_formula_unit": {"r²SCAN+rVV10": 28.6, "r²SCAN": 22.2, "PBEsol": 29.8, "LDA": 35.8, "HSE06": 18.7}, "PET-MAD": {"deepest_well_on_the_way_under_both_polar_states_meV_per_formula_unit": 10}, "r²SCAN+rVV10": {"barrier_eV_per_cell": 0.92, "barrier_over_the_lowest_uniform_one": 0.56, "rows_of_oxygen_at_the_top": {"under a fifth of the way": 5, "on their way": 3, "over four fifths of the way": 0}}, "top": {"r²SCAN+rVV10": {"a_b_c_A": [5.247, 5.033, 5.048], "volume_per_cation_site_A3": 33.33, "by_element": {"Si": {"coordination": 4.0, "bond_A": 1.673, "bader_charge_e": 3.3}, "Hf": {"coordination": 6.4, "bond_A": 2.118, "bader_charge_e": 2.73}, "O": {"coordination": 2.9, "bond_A": 2.061, "bader_charge_e": -1.38}}, "mean_anion_shifts_from_fluorite_A": {"tetragonal_along_a": 0.359, "polar_along_c": 0.155, "antipolar_along_c": 0.177}}, "gap_eV": {"r²SCAN+rVV10": 4.94, "HSE06": 6.1}}}, "changes": {"from": "HfO2 with Si on 6.25% of the cation sites, stress-free", "the barrier to uniform reversal by the tetragonal structure, in meV per formula unit": {"methods_agree_on_the_sign": "yes"}, "the barrier to uniform reversal with the layers changing roles, in meV per formula unit": {"r²SCAN+rVV10": 22.8, "PBEsol": 21.5, "LDA": 28.9, "methods_agree_on_the_sign": "yes"}, "the barrier to uniform reversal across the cation planes, in meV per formula unit": {"r²SCAN+rVV10": -13.2, "r²SCAN": -16.1, "PBEsol": -13.3, "LDA": 8.3, "HSE06": -16.4, "methods_agree_on_the_sign": "no"}, "the barrier on the lowest free path found, in meV per formula unit": {"r²SCAN+rVV10": 16.7, "r²SCAN": 8.0, "PBEsol": 12.7, "LDA": 23.3, "methods_agree_on_the_sign": "yes", "note": "The other case's record lists a doubt on this."}, "the polarisation that reverses by the tetragonal structure, in μC/cm²": {"r²SCAN+rVV10": -0.1, "r²SCAN": 0.0, "PBEsol": -0.4, "LDA": -0.5, "methods_agree_on_the_sign": "too close to tell"}, "the polarisation that reverses across the cation planes, in μC/cm²": {"r²SCAN+rVV10": -0.9, "r²SCAN": -0.8, "PBEsol": -0.7, "LDA": -0.6, "methods_agree_on_the_sign": "yes"}}, "r²SCAN+rVV10_structure_at_the_top_by_the_tetragonal_structure": {"cell_A": [[10.504, 0.0, 0.0], [0.0, 10.087, 0.0], [0.0, 0.0, 10.099]], "fractional_positions": {"Si": "0.9900 0.9984 0.0221; 0.0621 0.3002 0.3273", "Hf": "0.0084 0.0021 0.4978; 0.9862 0.2353 0.7618; 0.9949 0.4831 0.0221; 0.0081 0.5155 0.5219; 0.9885 0.7472 0.2546; 0.9881 0.7589 0.7819; 0.2444 0.0037 0.2491; 0.2312 0.9827 0.7619; 0.2570 0.2326 0.0138; 0.2720 0.2359 0.5203; 0.2481 0.5109 0.2519; 0.2248 0.4865 0.7670; 0.2581 0.7320 0.9982; 0.2609 0.7429 0.5021; 0.4953 0.9959 0.9990; 0.5084 0.0019 0.4996; 0.4941 0.2457 0.2521; 0.4981 0.2565 0.7509; 0.5011 0.4939 0.0010; 0.5128 0.5032 0.5040; 0.4948 0.7410 0.2534; 0.4967 0.7407 0.7518; 0.7376 0.0081 0.2482; 0.7274 0.0048 0.7530; 0.7549 0.2449 0.0039; 0.7698 0.2367 0.4951; 0.7447 0.5025 0.2512; 0.7497 0.4986 0.7592; 0.7483 0.7512 0.0147; 0.7631 0.7463 0.5090", "O": "0.1546 0.1390 0.1439; 0.1074 0.1554 0.3861; 0.1535 0.1356 0.6492; 0.0678 0.0916 0.9059; 0.0818 0.3848 0.1899; 0.1750 0.3875 0.4105; 0.0833 0.3862 0.6626; 0.1466 0.3645 0.9177; 0.1436 0.6307 0.1298; 0.1098 0.6341 0.3802; 0.1575 0.6237 0.6285; 0.0909 0.6064 0.8810; 0.0659 0.9088 0.1442; 0.1670 0.9004 0.4056; 0.0754 0.8930 0.6580; 0.1542 0.8482 0.8862; 0.3984 0.1135 0.1363; 0.3567 0.1125 0.3850; 0.4058 0.1257 0.6316; 0.3350 0.0983 0.8914; 0.3375 0.3640 0.1479; 0.4229 0.3583 0.4026; 0.3419 0.3718 0.6490; 0.4034 0.3525 0.8984; 0.3944 0.6144 0.1313; 0.3597 0.6145 0.3790; 0.4069 0.6292 0.6197; 0.3508 0.6028 0.8784; 0.3286 0.8606 0.1386; 0.4163 0.8600 0.3923; 0.3334 0.8702 0.6388; 0.4054 0.8530 0.8920; 0.6403 0.1391 0.1260; 0.6074 0.1333 0.3739; 0.6504 0.1381 0.6214; 0.5852 0.1256 0.8744; 0.5870 0.3918 0.1527; 0.6782 0.3890 0.4012; 0.5919 0.3984 0.6531; 0.6515 0.3832 0.8964; 0.6431 0.6343 0.1392; 0.6093 0.6385 0.3881; 0.6562 0.6386 0.6430; 0.5965 0.6342 0.8926; 0.5809 0.8903 0.1528; 0.6710 0.8961 0.4132; 0.5783 0.8952 0.6572; 0.6593 0.8928 0.9085; 0.8794 0.0881 0.0939; 0.8582 0.0989 0.3752; 0.9054 0.1227 0.6171; 0.8274 0.1468 0.8478; 0.8390 0.3735 0.1331; 0.9371 0.3505 0.4058; 0.8409 0.3659 0.6424; 0.9012 0.3763 0.8889; 0.8964 0.6168 0.1345; 0.8595 0.6066 0.3881; 0.9052 0.6250 0.6429; 0.8441 0.6350 0.8852; 0.8226 0.8413 0.1828; 0.9255 0.8428 0.4216; 0.8308 0.8599 0.6705; 0.9151 0.8798 0.9339"}}, "notes_on_the_results": {"doubts": ["On the free path HSE06 has only a point at the r²SCAN+rVV10 top, and is much lower there. Its own top may lie elsewhere on that path and be higher.", "The free path's top lies at 0.50 eV a cell in PET-MAD and 0.92 in r²SCAN+rVV10, where an atom has moved 0.11 Å from the path. So the search is a poor guide here, and it wasn't tested that this saddle still joins the two states."]}, "run_times": ["tighter r²SCAN+rVV10 relaxations of the phases in our DFT code, 5 runs (96 atoms): 53 to 117 s each on 8 vCPUs (AMD EPYC, Intel Xeon).", "one route's r²SCAN+rVV10 relaxations and elastic bands in our DFT code, with starts and steps from PET-MAD, 4 runs (96 atoms): 422 to 1,323 s each on 16 vCPUs (AMD EPYC).", "a search for paths with PET-MAD, and its r²SCAN+rVV10 saddles in our DFT code, 2 runs (96 atoms): 1,001 to 1,147 s each on 16 vCPUs (AMD EPYC).", "r²SCAN+rVV10 single points in our DFT code, with a search for lower electronic states and Bader charges (96 atoms): 2,946 s on 8 vCPUs (Intel Xeon).", "the phases, bands and saddle relaxed again in r²SCAN, in our DFT code, with steps from PET-MAD (96 atoms): 5,054 s on 8 vCPUs (Intel Xeon).", "tighter r²SCAN relaxations of the phases in our DFT code (96 atoms): 486 s on 8 vCPUs (Intel Xeon).", "r²SCAN single points in our DFT code, with a search for lower electronic states (96 atoms): 860 s on 8 vCPUs (AMD EPYC).", "the phases, bands and saddle relaxed again in PBEsol, in our DFT code, with steps from PET-MAD (96 atoms): 2,427 s on 8 vCPUs (Intel Xeon).", "tighter PBEsol relaxations of the phases in our DFT code (96 atoms): 318 s on 8 vCPUs (Intel Xeon).", "PBEsol single points in our DFT code, with a search for lower electronic states (96 atoms): 243 s on 8 vCPUs (Intel Xeon).", "the phases, bands and saddle relaxed again in LDA, in our DFT code, with steps from PET-MAD (96 atoms): 5,176 s on 8 vCPUs (Intel Xeon).", "tighter LDA relaxations of the phases in our DFT code (96 atoms): 255 s on 8 vCPUs (Intel Xeon).", "LDA single points in our DFT code, with a search for lower electronic states (96 atoms): 376 s on 8 vCPUs (Intel Xeon).", "HSE06 single points in our DFT code, with a search for lower electronic states (96 atoms): 5,273 s on 16 vCPUs (Intel Xeon).", "r²SCAN+rVV10 single points in our DFT code, with a search for lower electronic states and Berry phases (96 atoms): 1,017 s on 16 vCPUs (AMD EPYC).", "r²SCAN single points in our DFT code, with a search for lower electronic states and Berry phases (96 atoms): 3,259 s on 8 vCPUs (Intel Xeon).", "PBEsol single points in our DFT code, with a search for lower electronic states and Berry phases (96 atoms): 762 s on 8 vCPUs (Intel Xeon).", "LDA single points in our DFT code, with a search for lower electronic states and Berry phases (96 atoms): 1,464 s on 8 vCPUs (Intel Xeon).", "one route's r²SCAN+rVV10 relaxations and elastic bands in our DFT code, with starts and steps from PET-MAD (96 atoms): 1,810 s on 8 vCPUs (Intel Xeon).", "r²SCAN+rVV10 single points in our DFT code, with a search for lower electronic states (96 atoms): 445 s on 8 vCPUs (Intel Xeon).", "HSE06 single points in our DFT code, with a search for lower electronic states (96 atoms): 99 s on one H100."]}